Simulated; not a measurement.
{"material": "amorphous SiO₂/largely crystalline HfO₂ with an oxide layer of 75% Rb and 25% Ta", "family": "dipole layers between amorphous silica and largely crystalline hafnia", "design": {"dopant": "Ta", "codopant": "Rb", "share": 75}, "added_cations_1e14_per_cm2": {"Rb": 5.44, "Ta": 1.81}, "method": "Learned potentials made this structure. NEP89 quenched the two films, and PET-MAD relaxed them, and then, with every mass set to 25 u, melted the middle of the stack at 5000 K, held it at 3200 K for 4.5 ps, cooled it to 1400 K in 9 ps and then to 100 K, and relaxed it. r²SCAN at 500 eV (PAW, Γ point, dipole correction) then relaxed it for up to 12 steps, towards 0.12 eV/Å. Atoms tagged 0 stayed where the potentials put them, and those tagged 2 moved as one body. The undoped stacks' and crystalline oxides' values were calculated beforehand in the DFT code, with the same PAW files. A threshold shift is the vacuum step of a blank, which is the same stack with a layer of HfO₂, less this stack's.", "check_against_measurements": "This method missed its check: for six elements, differences between mean shifts were 0.32 V off, where 0.25 was allowed and predicting no change gives 0.44. That supports a large change's direction, and not its size. The other quantities are unchecked. No measured shift was compared for Rb.", "limits": "There is no silicon channel, gate metal or fixed charge, and the layer was put at the interface by hand. The potentials have no explicit long-range electrostatics. PET-MAD's energies favour large dipoles more than r²SCAN's do, so it probably exaggerates differences between layers. The slab's free faces can set its gap. The melt's height is fixed by an assumed volume for each oxide, which the added thickness mostly repeats.", "note": "This is one small glass. Its step scatters from glass to glass by 0.6 to 1.2 V, depending on the layer, so only the mean of many is a prediction. A state's shares are as the DFT code divides it among the atoms, and another division would give other shares.", "zero_of_the_shifts": "The blank only adds HfO₂ to HfO₂, which should shift nothing, yet its vacuum step lies 0.26 ± 0.05 V from that of the stack with no layer, for an unknown cause. So the zero of these shifts is unsure by about that much, and those from the blank were mostly more negative than the measured ones.", "threshold_shift_of_all_cells_V": {"mean": -1.514, "standard_error": 0.102, "cells": 122, "mean_from_the_stack_with_no_layer": -1.242}, "r2SCAN": {"vacuum_step_hafnia_less_silica_eV": 1.333, "slab_gap_eV": 2.288, "highest_filled_state_shares": {"O": 0.96, "Si": 0.0, "Hf": 0.02, "Rb": 0.01, "Ta": 0.01}, "lowest_empty_state_shares": {"O": 0.65, "Si": 0.32, "Hf": 0.0, "Rb": 0.03, "Ta": 0.0}, "threshold_shift_V": -3.124, "largest_force_left_eV_per_angstrom": 0.119, "dopants": {"Rb": {"effective_coordination_number": 6.32, "oxygen_bond_angstrom": 2.967, "share_of_its_oxygens_on_Si": 0.56, "share_of_its_oxygens_on_Hf": 0.41}, "Ta": {"effective_coordination_number": 4.98, "oxygen_bond_angstrom": 1.943, "share_of_its_oxygens_on_Si": 0.2, "share_of_its_oxygens_on_Hf": 0.6}}, "Si_O_Si_bridges": 46, "oxygens_on_one_Si": 4, "O_O_bonds": 0}, "structure_from_the_learned_potentials": {"cell_angstrom": [10.5, 10.5, 30.0], "elements": "O O Si O Si O Si O O O O Si O Si O O Si O O O O O O Si O O O O Si O O O Si Si Si O O Si O O Si O Si O O Si Si O O Si O Si Si O Si Si O O O O O O O O O O O Si O O Si Si Hf O O Hf O Hf Hf O O O O O O Hf O Hf O O O O O Hf Hf O Hf Hf O O Hf Hf O O Hf Hf Hf O O Hf O Hf O O O O O O Hf Hf O O O Hf O Hf O O O O O O O O O O O O Hf O O O Hf Hf O Rb Rb O Ta O O Rb O O Ta Rb O Rb O Rb", "tags": "1110001100010010101011111100111101111010010011000101000010111001101101012222221122122222112122221221112112112121112222121212112111211111211211211111111111111111", "positions_angstrom": [[5.607, 2.092, 9.228], [2.876, 5.917, 9.959], [0.448, 6.392, 11.171], [10.055, 2.446, 9.248], [4.059, 4.326, 6.298], [10.076, 6.903, 8.089], [3.223, 6.487, 11.442], [6.723, 1.033, 12.228], [9.13, 8.247, 6.211], [6.52, 6.773, 8.052], [8.006, 0.011, 6.143], [4.564, 8.988, 10.818], [5.602, 4.932, 6.232], [1.937, 6.441, 5.99], [0.897, 7.535, 10.058], [5.473, 0.71, 6.88], [6.133, 5.223, 12.259], [7.048, 4.171, 8.284], [7.135, 6.58, 12.189], [9.766, 10.467, 7.996], [8.802, 0.428, 10.457], [5.626, 7.963, 10.213], [4.311, 10.059, 9.612], [4.278, 1.202, 9.499], [4.571, 4.122, 9.947], [9.714, 7.079, 11.992], [3.003, 5.303, 5.452], [2.064, 6.485, 7.615], [8.176, 0.246, 11.959], [6.241, 4.533, 13.635], [1.95, 3.456, 9.697], [4.582, 5.882, 12.014], [3.913, 1.186, 6.724], [8.196, 7.618, 11.606], [6.084, 3.667, 9.583], [4.954, 9.767, 12.167], [1.749, 6.263, 12.172], [9.46, 9.825, 6.506], [6.731, 4.265, 10.957], [7.665, 1.368, 8.337], [1.809, 9.397, 6.247], [8.138, 7.754, 9.983], [6.841, 5.403, 7.229], [6.835, 9.361, 8.256], [8.0, 9.131, 12.226], [0.426, 3.387, 10.298], [6.793, 7.977, 9.111], [0.389, 10.054, 5.722], [3.007, 0.001, 6.014], [2.792, 1.505, 14.48], [3.948, 2.685, 6.005], [3.163, 4.478, 9.313], [1.074, 7.456, 8.45], [0.328, 6.162, 5.685], [9.141, 1.09, 9.012], [9.542, 6.713, 6.563], [10.187, 2.785, 14.326], [3.537, 4.511, 7.778], [1.586, 1.128, 13.355], [4.31, 1.327, 13.696], [10.498, 4.959, 10.523], [3.166, 1.264, 8.169], [1.465, 8.93, 7.81], [0.326, 2.594, 11.684], [3.281, 8.117, 11.254], [2.218, 7.992, 5.485], [9.421, 0.707, 12.893], [5.044, 0.891, 12.333], [8.254, 5.712, 6.449], [4.088, 1.52, 11.12], [6.946, 0.243, 7.386], [0.11, 1.862, 13.154], [9.874, 8.726, 24.111], [2.871, 2.228, 22.542], [8.12, 4.632, 24.538], [8.123, 0.818, 23.023], [9.869, 2.23, 22.539], [4.622, 0.818, 23.026], [6.524, 10.43, 19.876], [7.909, 8.834, 20.193], [2.871, 7.476, 22.526], [1.122, 9.87, 24.543], [1.332, 3.122, 20.016], [8.126, 9.874, 24.544], [9.873, 4.949, 22.723], [6.373, 8.727, 24.115], [6.371, 10.203, 22.734], [1.124, 6.064, 23.006], [8.312, 0.795, 20.866], [0.617, 5.227, 18.575], [4.619, 9.874, 24.548], [3.014, 4.267, 17.676], [9.878, 7.476, 22.523], [2.873, 3.482, 24.124], [6.372, 3.485, 24.119], [8.12, 2.188, 24.495], [6.398, 6.866, 20.148], [9.871, 3.483, 24.121], [9.874, 10.203, 22.727], [6.95, 7.134, 18.248], [2.481, 4.822, 19.554], [9.911, 5.557, 20.206], [4.624, 2.186, 24.499], [6.24, 4.882, 19.652], [2.764, 1.628, 20.309], [1.123, 0.817, 23.021], [9.847, 2.128, 20.164], [1.244, 5.839, 20.971], [1.122, 7.428, 24.482], [8.401, 8.481, 18.125], [1.123, 4.626, 24.539], [0.8, 7.044, 17.49], [4.435, 6.278, 20.888], [3.921, 3.392, 20.151], [6.372, 4.95, 22.718], [8.125, 7.434, 24.477], [6.368, 2.229, 22.539], [2.874, 4.947, 22.725], [3.236, 7.926, 20.456], [8.123, 6.067, 23.004], [4.674, 0.902, 20.922], [4.624, 4.631, 24.54], [1.651, 8.765, 17.002], [2.872, 8.725, 24.114], [1.461, 8.749, 20.679], [1.223, 0.19, 17.295], [1.118, 2.183, 24.496], [10.052, 0.491, 16.049], [6.404, 1.875, 19.208], [1.239, 2.266, 16.988], [6.374, 7.48, 22.525], [5.075, 8.737, 19.984], [2.701, 6.87, 18.861], [8.96, 3.83, 20.359], [9.428, 2.094, 18.272], [6.982, 9.943, 17.994], [4.626, 7.433, 24.477], [9.535, 7.646, 16.666], [5.894, 3.179, 20.488], [2.872, 10.201, 22.73], [9.933, 7.47, 19.3], [0.878, 0.782, 20.937], [4.623, 6.066, 23.004], [10.115, 9.281, 20.549], [10.137, 10.007, 18.732], [8.634, 5.35, 14.702], [4.37, 8.581, 17.069], [2.672, 3.091, 14.887], [9.566, 2.353, 16.397], [8.135, 6.25, 20.962], [7.84, 2.666, 15.966], [1.36, 10.327, 10.626], [10.268, 4.174, 16.381], [2.691, 0.415, 15.636], [1.702, 4.012, 16.344], [6.646, 0.47, 15.502], [1.607, 5.955, 16.004], [0.439, 8.793, 14.412], [2.634, 0.541, 18.716], [5.795, 4.247, 16.832]]}, "structure_after_r2SCAN": {"cell_angstrom": [10.5, 10.5, 30.0], "elements": "O O Si O Si O Si O O O O Si O Si O O Si O O O O O O Si O O O O Si O O O Si Si Si O O Si O O Si O Si O O Si Si O O Si O Si Si O Si Si O O O O O O O O O O O Si O O Si Si Hf O O Hf O Hf Hf O O O O O O Hf O Hf O O O O O Hf Hf O Hf Hf O O Hf Hf O O Hf Hf Hf O O Hf O Hf O O O O O O Hf Hf O O O Hf O Hf O O O O O O O O O O O O Hf O O O Hf Hf O Rb Rb O Ta O O Rb O O Ta Rb O Rb O Rb", "tags": "1110001100010010101011111100111101111010010011000101000010111001101101012222221122122222112122221221112112112121112222121212112111211111211211211111111111111111", "positions_angstrom": [[5.597, 2.082, 9.166], [2.942, 5.91, 9.971], [0.493, 6.351, 11.162], [10.055, 2.446, 9.248], [4.059, 4.326, 6.298], [10.076, 6.903, 8.089], [3.281, 6.43, 11.482], [6.846, 1.02, 12.17], [9.13, 8.247, 6.211], [6.52, 6.773, 8.052], [8.006, 0.011, 6.143], [4.571, 8.973, 10.835], [5.602, 4.932, 6.232], [1.937, 6.441, 5.99], [0.944, 7.502, 10.052], [5.473, 0.71, 6.88], [6.22, 5.194, 12.279], [7.048, 4.171, 8.284], [7.152, 6.572, 12.094], [9.766, 10.467, 7.996], [8.829, 0.382, 10.422], [5.606, 7.951, 10.178], [4.241, 10.029, 9.62], [4.287, 1.176, 9.508], [4.595, 4.099, 9.937], [9.75, 7.046, 11.944], [3.003, 5.303, 5.452], [2.064, 6.485, 7.615], [8.272, 0.201, 11.96], [6.453, 4.566, 13.666], [1.972, 3.449, 9.671], [4.628, 5.797, 12.056], [3.913, 1.186, 6.724], [8.237, 7.603, 11.573], [6.099, 3.634, 9.584], [5.047, 9.767, 12.133], [1.783, 6.196, 12.165], [9.46, 9.825, 6.506], [6.755, 4.206, 10.96], [7.665, 1.368, 8.337], [1.809, 9.397, 6.247], [8.156, 7.766, 9.947], [6.841, 5.403, 7.229], [6.835, 9.361, 8.256], [8.05, 9.096, 12.198], [0.46, 3.357, 10.301], [6.793, 7.977, 9.111], [0.389, 10.054, 5.722], [3.007, 0.001, 6.014], [2.934, 1.436, 14.403], [3.948, 2.685, 6.005], [3.19, 4.469, 9.321], [1.074, 7.456, 8.45], [0.328, 6.162, 5.685], [9.141, 1.09, 9.012], [9.542, 6.713, 6.563], [10.26, 2.642, 14.296], [3.537, 4.511, 7.778], [1.735, 1.049, 13.263], [4.465, 1.364, 13.659], [10.526, 4.929, 10.506], [3.166, 1.264, 8.169], [1.465, 8.93, 7.81], [0.416, 2.555, 11.672], [3.334, 8.068, 11.338], [2.218, 7.992, 5.485], [9.603, 0.583, 12.792], [5.183, 0.887, 12.326], [8.254, 5.712, 6.449], [4.194, 1.511, 11.117], [6.946, 0.243, 7.386], [0.246, 1.754, 13.13], [10.456, 8.288, 23.941], [3.452, 1.791, 22.372], [8.701, 4.195, 24.368], [8.705, 0.381, 22.852], [10.45, 1.793, 22.369], [5.203, 0.381, 22.856], [7.052, 10.033, 19.823], [8.455, 8.419, 20.046], [3.453, 7.039, 22.356], [1.704, 9.433, 24.373], [1.933, 2.77, 19.908], [8.707, 9.437, 24.374], [10.454, 4.512, 22.553], [6.955, 8.29, 23.945], [6.953, 9.766, 22.563], [1.706, 5.627, 22.836], [8.921, 0.35, 20.728], [1.26, 4.827, 18.366], [5.201, 9.436, 24.378], [3.538, 3.927, 17.56], [10.459, 7.039, 22.353], [3.455, 3.044, 23.954], [6.954, 3.048, 23.949], [8.702, 1.751, 24.325], [6.984, 6.485, 19.989], [10.452, 3.045, 23.951], [10.456, 9.766, 22.557], [7.486, 6.778, 18.076], [3.146, 4.457, 19.459], [10.49, 5.154, 20.011], [5.205, 1.749, 24.329], [6.832, 4.515, 19.447], [3.339, 1.25, 20.151], [1.704, 0.38, 22.851], [10.424, 1.731, 20.059], [1.812, 5.462, 20.788], [1.704, 6.991, 24.311], [8.896, 8.19, 17.968], [1.704, 4.189, 24.369], [1.33, 6.836, 17.4], [4.962, 5.824, 20.686], [4.544, 2.988, 20.02], [6.954, 4.512, 22.548], [8.707, 6.997, 24.307], [6.949, 1.792, 22.369], [3.456, 4.509, 22.555], [3.798, 7.529, 20.32], [8.705, 5.63, 22.834], [5.201, 0.415, 20.758], [5.206, 4.194, 24.37], [2.213, 8.495, 16.819], [3.454, 8.288, 23.944], [2.015, 8.351, 20.505], [1.668, -0.086, 17.173], [1.7, 1.746, 24.326], [10.521, 0.224, 15.904], [6.963, 1.49, 19.16], [1.582, 1.985, 17.062], [6.956, 7.042, 22.355], [5.639, 8.315, 19.868], [3.261, 6.534, 18.694], [9.539, 3.436, 20.198], [9.784, 1.592, 18.231], [7.421, 9.589, 17.918], [5.208, 6.996, 24.307], [10.061, 7.412, 16.521], [6.52, 2.865, 20.372], [3.454, 9.764, 22.56], [10.468, 7.052, 19.115], [1.467, 0.37, 20.755], [5.204, 5.628, 22.834], [10.662, 8.87, 20.421], [10.675, 9.58, 18.581], [9.15, 5.198, 14.644], [4.965, 8.092, 16.921], [2.73, 2.963, 14.873], [9.782, 1.982, 16.38], [8.72, 5.836, 20.787], [8.031, 2.179, 16.018], [1.343, 10.273, 10.678], [10.43, 3.816, 16.498], [2.961, 0.26, 15.474], [1.912, 3.786, 16.527], [5.672, 1.024, 16.69], [1.862, 5.648, 15.889], [0.83, 8.616, 14.338], [3.236, 0.268, 18.481], [6.373, 4.393, 16.642]]}, "run_times": ["melt and quench of 2 cells with the learned potential PET-MAD, 64 runs (160 atoms): 2,483 to 6,581 s each on 4 vCPUs (AMD EPYC, Intel Xeon).", "r²SCAN relaxation, 122 runs (160 atoms): 119 to 1,539 s each on 16 vCPUs (AMD EPYC, Intel Xeon).", "HSE06 single point, 3 runs (160 atoms): 380 to 467 s each on 16 vCPUs (AMD EPYC)."]}